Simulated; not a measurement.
{"formula": "Co2NbSe3", "space_group": "P2_1/m", "property": "one free layer's structure and bands, and the energy to peel it off the crystal", "method": {"name": "r²SCAN+rVV10, with HSE06 for the gap that is marked so", "program": "dft", "known_error": "Layers with moments or a Hubbard U are all but untested against measurement, and in our tests of r²SCAN+rVV10 on others its exfoliation energies lay within the wide scatter of measurements for three crystals and 35% under the one measurement for a fourth, the gaps of 11 monolayers were on average a fifth narrower than tunnelling spectra give on a substrate (which itself narrows them), and the ionisation energies of three dichalcogenides were within 0.15 eV of the usual values on a substrate, so that with the narrow gaps their affinities came out 0.4 to 0.6 eV too large, while wide-gap BN's ionisation energy was 1.5 eV too small. Those tests were all without HSE06."}, "notes": ["The gap is called direct or indirect in the zone of the layer's magnetic cell.", "X lies along the layer's a, and Y along its b.", "The layer's values leave out spin–orbit coupling.", "The free layer keeps the order of spins that it has within the crystal, and no other was tried.", "The shortest contact between the crystal's layers is Se–Se.", "The layer was relaxed with about 14 Å of vacuum between its images, keeping its symmetry, and wasn't tested for distortions or unstable vibrations. Its cell is converged to about 0.3% by its stress, with any steps made between relaxations in fixed cells.", "The space group and the ground state are the bulk crystal's, as are the sizes of the errors in the later notes, though their warnings about the method hold for the layer too.", "The remaining notes are on the crystal's structure and ground state.", "r²SCAN+rVV10 can give a metal moments that are too large, or that the real one lacks, and can choose the wrong order.", "r²SCAN puts the magnetic metals Cr, Fe and Co too low in energy beside many of their compounds, so this crystal's energy above the hull may be too high."], "caution": "Some of these results are doubtful; see the notes after them.", "structure": {"free_layer": {"layer_group_in_its_standard_setting": "p2_1/m11", "cell": {"a": 3.623, "b": 21.115, "gamma": 90.0}, "columns": ["element", "x", "y", "height_Å", "moment_within_its_sphere_μB"], "atoms": [["Co", 0.75, 0.4812, -0.707, -1.38], ["Co", 0.75, 0.9812, -0.707, 1.38], ["Co", 0.75, 0.2959, -0.139, 1.8], ["Co", 0.75, 0.7959, -0.139, -1.8], ["Co", 0.25, 0.2041, 0.139, -1.8], ["Co", 0.25, 0.7041, 0.139, 1.8], ["Co", 0.25, 0.0188, 0.707, 1.38], ["Co", 0.25, 0.5188, 0.707, -1.38], ["Nb", 0.75, 0.1018, -0.089, -0.2], ["Nb", 0.75, 0.6018, -0.089, 0.2], ["Nb", 0.25, 0.3982, 0.089, 0.2], ["Nb", 0.25, 0.8982, 0.089, -0.2], ["Se", 0.75, 0.3791, -1.762, -0.01], ["Se", 0.75, 0.8791, -1.762, 0.01], ["Se", 0.25, 0.0418, -1.677, 0.06], ["Se", 0.25, 0.5418, -1.677, -0.06], ["Se", 0.75, 0.2008, -1.496, -0.02], ["Se", 0.75, 0.7007, -1.496, 0.02], ["Se", 0.25, 0.2993, 1.496, 0.02], ["Se", 0.25, 0.7993, 1.496, -0.02], ["Se", 0.75, 0.4582, 1.677, -0.06], ["Se", 0.75, 0.9582, 1.677, 0.06], ["Se", 0.25, 0.1209, 1.762, 0.01], ["Se", 0.25, 0.6209, 1.762, -0.01]], "relaxed_in": "r²SCAN+rVV10"}, "bulk_crystal": {"cell": {"a": 6.967, "b": 3.623, "c": 9.639, "beta": 102.9}, "sites": [["Co", "2e", 0.0446, 0.25, 0.4282], ["Co", "2e", 0.6112, 0.25, 0.0844], ["Nb", "2e", 0.2089, 0.25, 0.7004], ["Se", "2e", 0.5657, 0.25, 0.8288], ["Se", "2e", 0.7278, 0.25, 0.4954], ["Se", "2e", 0.9612, 0.25, 0.1715]], "relaxed_in": "r²SCAN+rVV10", "starting_structure": "a calculated one from the Alexandria database"}}, "values": {"exfoliation_energy_meV_per_Å2": 22.3, "exfoliation_energy_meV_per_atom": 71, "layer_band_gap_eV": 0.18, "layer_gap_is_direct": true, "layer_valence_top_at": "Y", "layer_conduction_bottom_at": "Y", "layer_band_gap_hse06_eV": 0.37, "layer_ionisation_energy_eV": 4.77, "layer_electron_affinity_eV": 4.59, "layer_magnetic_order": "antiferromagnetic", "layer_thickness_between_outermost_nuclei_Å": 3.52, "layer_strain_when_freed_percent": 0.0, "layer_spacing_in_the_crystal_Å": 6.2, "shortest_contact_between_layers_Å": 3.64}, "ground_state": {"method": "r²SCAN+rVV10", "program": "dft", "energy_above_hull_meV_per_atom": 91, "magnetic_order": "antiferromagnetic", "kind_of_order_is_decided_in_this_method": false}, "notes_on_the_results": {"notes": ["Those differ slightly, which adds to the error of any difference between the runs, and can by itself fail a check.", "Where the edges lie is less sure than the gap, since other valleys may come close.", "In HSE06, by the DFT code, at the same positions and without spin–orbit coupling, the layer's gap is 0.37 eV. That is from a start with the d or f orbitals filled another way, which ends 6 meV per atom below the usual start, with no atom moved. The crystal's gap in HSE06 is 0.16 eV.", "The cell given is the layer's magnetic one, with 2 times the area of its chemical cell.", "r²SCAN can give a metal moments that the real one lacks, so the layer's may be false, and so may the gap that it has with them.", "The remaining notes are on the crystal's structure and ground state.", "The magnetic order is undecided, since the lowest states are too close to rank with confidence.", "Against the structure on which the magnetic orders were first compared, the lowest one's relaxation strains the crystal by up to 1.7% and shifts atoms by up to 0.15 Å.", "The ground state's bands, in r²SCAN+rVV10, touch or overlap only slightly, and that functional can close a real gap."]}, "run_times": {"this_property": ["r²SCAN+rVV10 single point, 11 runs (24 atoms, spin-polarised): from 13 s (18 k-points, cell with vacuum) to 6.1 min (495 k-points) on 16 vCPUs, summing to 34 min.", "r²SCAN+rVV10 relaxation in a fixed cell, 3 runs (24 atoms, 45 k-points, spin-polarised, cell with vacuum, 5 steps): 35 to 59 s each on 16 vCPUs, summing to 2.3 min.", "r²SCAN+rVV10 single point with band energies, 3 runs (24 atoms, 18 k-points, spin-polarised, cell with vacuum): from 54 s (bands at 10 k-points) to 2.2 min (bands at 46 k-points) on 16 vCPUs, summing to 4.7 min.", "HSE06 single point with band energies, 9 runs (24 atoms, spin-polarised): from 1.7 min (5 k-points, bands at 3 k-points, cell with vacuum) to 8.2 min (5 k-points, bands at 13 k-points, cell with vacuum) on 32 vCPUs, summing to 33 min.", "PBEsol+U single point, 14 runs (24 atoms, spin-polarised): from 15 s to 84 s (both of those: 6 k-points) on 4 vCPUs (AMD EPYC), summing to 9.8 min.", "PBEsol+U search for the lowest filling of the orbitals (24 atoms, 4 k-points, spin-polarised, cell with vacuum, light settings): 8.6 min on 16 vCPUs (Intel Xeon).", "PBEsol+U search for the lowest filling of the orbitals (24 atoms, 6 k-points, spin-polarised, light settings): 9.8 min on 4 vCPUs (AMD EPYC).", "PBEsol+U single point, 2 runs (24 atoms, 4 k-points, spin-polarised, cell with vacuum): 81 s to 2.0 min each on 4 vCPUs (AMD EPYC).", "PBEsol+U single point (24 atoms, 4 k-points, spin-polarised, cell with vacuum): 4.3 min on 16 vCPUs (Intel Xeon).", "Together these used 34 vCPU-hours."]}}